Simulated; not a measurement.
{"material": "amorphous Hf₀.₉Mg₀.₁O₁.₉ on 4H-SiC", "family": "amorphous insulators on GaN and silicon carbide", "design": {"channel": "4H-SiC", "host": "Hf", "guest": "Mg", "share": 0.1, "nitrogen": 0}, "what": "one periodic stack of amorphous Hf₀.₉Mg₀.₁O₁.₉ and 4H-SiC(0001), with two interfaces", "formula": "Hf29Mg3C120H24O73Si120", "method": "Quenched from the melt with the learned potential PET-MAD, and partly relaxed in r²SCAN with the channel's inner planes held. The barriers use this stack's line-up, HSE06 edges for the channel, and dielectric-dependent PBE0 edges for the vibrating glass. The channel is two mirrored halves, whose backs are capped with hydrogen and face each other across a gap.", "check_against_measurements": {"summary": "Barriers for holes were compared with 18 photoemission values from three groups, mostly of simple oxides on GaN. A change of insulator within one group's values was 0.63 eV off, against 1.03 eV for predicting no change, but among the metal oxides alone it was hardly better than predicting no change. Barriers for electrons failed the same check (1.6 eV off, no better than no change), and oxynitrides, the interface's own dipole and the other properties are unchecked.", "properties": {"barrier for holes": {"bar": "missed, with an error in a change of 0.63 eV, where 0.5 was allowed and predicting no change gives 1.03", "least_change_taken_as_resolved": "0.65 eV"}}, "failed": {"barrier for electrons": "an error in a change of 1.63 eV, against a bar of 0.50 and 1.60 for predicting no change"}}, "known_limit": "Against 12 measured cases on GaN and SiC, ten of this method's conduction edges were within about 0.8 eV, as often high as low. MgO's was about 3 eV too low, and that of an oxide of Al and Ti 1.5 eV too high. So a change in the barrier for electrons between insulators was no better than predicting none.", "caveats": ["By our own rule, a cell is partly crystallised if its cations' strongest Bragg peak is over half a perfect crystal's. Glassy ones have 0.15 to 0.4 of it, and some lie between.", "The hybrid's gaps of these glasses can miss those of real films by about 2 eV either way. Silica's is 9.9 eV against a measured 8.9 (Afanas'ev and Stesmans, 2000), and MgO's barriers on GaN are 2.3 eV for holes and 0.1 for electrons, against a measured 1.2 and 2.8 (Supardan and colleagues, 2019)."], "against_photoemission": "This very pair wasn't compared. In the check's HfO₂ on 4H-SiC, the insulator's conduction edge over the channel's valence edge is 0.23 eV above one group's measured value, and the barrier for holes is 0.57 eV above one group's measured value. This design may miss by another amount.", "quench_ps": 13.8, "partly_crystallised": false, "strongest_bragg_peak_of_the_cations": 0.461, "barriers_ev": {"electrons": 0.905, "holes": 1.95}, "r2scan_gap_at_one_k_point_ev": 3.001, "largest_force_left_ev_angstrom": 0.021, "structure_from_learned_potential": {"lattice_angstrom": [[9.228, 5.328, 0.0], [-9.228, 5.328, 0.0], [0.0, 0.0, 43.212]], "sites_fractional": [["Si", 0.9995, 0.5023, 0.6337], ["Si", 0.1678, 0.8354, 0.6333], ["Si", 0.0069, 0.0033, 0.6352], ["Si", 0.1681, 0.3337, 0.6328], ["Si", 0.3347, 0.664, 0.6356], ["Si", 0.3366, 0.1705, 0.6333], ["Si", 0.503, 0.5029, 0.6349], ["Si", 0.6702, 0.8379, 0.6346], ["Si", 0.5024, 0.0003, 0.6361], ["Si", 0.6693, 0.3356, 0.6339], ["Si", 0.8338, 0.6685, 0.632], ["Si", 0.8333, 0.1685, 0.6335], ["C", 0.1687, 0.6679, 0.6204], ["C", 0.3362, 0.0018, 0.6205], ["C", 0.1693, 0.1676, 0.619], ["C", 0.3367, 0.5009, 0.6194], ["C", 0.5009, 0.8337, 0.6208], ["C", 0.5031, 0.3369, 0.6199], ["C", 0.6672, 0.6698, 0.6198], ["C", 0.8378, 0.0026, 0.6206], ["C", 0.6657, 0.167, 0.6197], ["C", 0.834, 0.5015, 0.6188], ["C", 0.0015, 0.8351, 0.619], ["C", 0.0002, 0.3357, 0.6196], ["Si", 0.1671, 0.6667, 0.5762], ["Si", 0.3341, 0.0002, 0.5762], ["Si", 0.1668, 0.1665, 0.5757], ["Si", 0.3343, 0.5004, 0.576], ["Si", 0.5, 0.8334, 0.5766], ["Si", 0.5003, 0.3341, 0.576], ["Si", 0.6661, 0.6672, 0.5759], ["Si", 0.8342, 0.0004, 0.5763], ["Si", 0.6659, 0.1663, 0.576], ["Si", 0.8334, 0.4999, 0.5755], ["Si", 0.0003, 0.8339, 0.5756], ["Si", 0.9997, 0.3338, 0.5759], ["C", 0.1667, 0.5, 0.5615], ["C", 0.3333, 0.8333, 0.5615], ["C", 0.1667, 1.0, 0.5615], ["C", 0.3333, 0.3333, 0.5615], ["C", 0.5, 0.6667, 0.5615], ["C", 0.5, 0.1667, 0.5615], ["C", 0.6667, 0.5, 0.5615], ["C", 0.8333, 0.8333, 0.5615], ["C", 0.6667, 1.0, 0.5615], ["C", 0.8333, 0.3333, 0.5615], ["C", 0.0, 0.6667, 0.5615], ["C", 0.0, 0.1667, 0.5615], ["Si", 0.1667, 0.5, 0.5176], ["Si", 0.3333, 0.8333, 0.5176], ["Si", 0.1667, 1.0, 0.5176], ["Si", 0.3333, 0.3333, 0.5176], ["Si", 0.5, 0.6667, 0.5176], ["Si", 0.5, 0.1667, 0.5176], ["Si", 0.6667, 0.5, 0.5176], ["Si", 0.8333, 0.8333, 0.5176], ["Si", 0.6667, 1.0, 0.5176], ["Si", 0.8333, 0.3333, 0.5176], ["Si", 0.0, 0.6667, 0.5176], ["Si", 0.0, 0.1667, 0.5176], ["C", 0.1667, 0.6667, 0.503], ["C", 0.3333, 0.0, 0.503], ["C", 0.1667, 0.1667, 0.503], ["C", 0.3333, 0.5, 0.503], ["C", 0.5, 0.8333, 0.503], ["C", 0.5, 0.3333, 0.503], ["C", 0.6667, 0.6667, 0.503], ["C", 0.8333, 0.0, 0.503], ["C", 0.6667, 0.1667, 0.503], ["C", 0.8333, 0.5, 0.503], ["C", 0.0, 0.8333, 0.503], ["C", 0.0, 0.3333, 0.503], ["Si", 0.1667, 0.6667, 0.4594], ["Si", 0.3333, 0.0, 0.4594], ["Si", 0.1667, 0.1667, 0.4594], ["Si", 0.3333, 0.5, 0.4594], ["Si", 0.5, 0.8333, 0.4594], ["Si", 0.5, 0.3333, 0.4594], ["Si", 0.6667, 0.6667, 0.4594], ["Si", 0.8333, 0.0, 0.4594], ["Si", 0.6667, 0.1667, 0.4594], ["Si", 0.8333, 0.5, 0.4594], ["Si", 0.0, 0.8333, 0.4594], ["Si", 0.0, 0.3333, 0.4594], ["C", 1.0, 0.5, 0.4449], ["C", 0.1667, 0.8333, 0.4449], ["C", 0.0, 0.0, 0.4449], ["C", 0.1667, 0.3333, 0.4449], ["C", 0.3333, 0.6667, 0.4449], ["C", 0.3333, 0.1667, 0.4449], ["C", 0.5, 0.5, 0.4449], ["C", 0.6667, 0.8333, 0.4449], ["C", 0.5, 1.0, 0.4449], ["C", 0.6667, 0.3333, 0.4449], ["C", 0.8333, 0.6667, 0.4449], ["C", 0.8333, 0.1667, 0.4449], ["Si", 1.0, 0.5, 0.4011], ["Si", 0.1667, 0.8333, 0.4011], ["Si", 0.0, 0.0, 0.4011], ["Si", 0.1667, 0.3333, 0.4011], ["Si", 0.3333, 0.6667, 0.4011], ["Si", 0.3333, 0.1667, 0.4011], ["Si", 0.5, 0.5, 0.4011], ["Si", 0.6667, 0.8333, 0.4011], ["Si", 0.5, 1.0, 0.4011], ["Si", 0.6667, 0.3333, 0.4011], ["Si", 0.8333, 0.6667, 0.4011], ["Si", 0.8333, 0.1667, 0.4011], ["C", 0.1667, 0.6667, 0.3865], ["C", 0.3333, 0.0, 0.3865], ["C", 0.1667, 0.1667, 0.3865], ["C", 0.3333, 0.5, 0.3865], ["C", 0.5, 0.8333, 0.3865], ["C", 0.5, 0.3333, 0.3865], ["C", 0.6667, 0.6667, 0.3865], ["C", 0.8333, 0.0, 0.3865], ["C", 0.6667, 0.1667, 0.3865], ["C", 0.8333, 0.5, 0.3865], ["C", 0.0, 0.8333, 0.3865], ["C", 0.0, 0.3333, 0.3865], ["H", 0.1667, 0.6667, 0.3618], ["H", 0.3333, 0.0, 0.3618], ["H", 0.1667, 0.1667, 0.3618], ["H", 0.3333, 0.5, 0.3618], ["H", 0.5, 0.8333, 0.3618], ["H", 0.5, 0.3333, 0.3618], ["H", 0.6667, 0.6667, 0.3618], ["H", 0.8333, 0.0, 0.3618], ["H", 0.6667, 0.1667, 0.3618], ["H", 0.8333, 0.5, 0.3618], ["H", 0.0, 0.8333, 0.3618], ["H", 0.0, 0.3333, 0.3618], ["Si", 0.9982, 0.5034, 0.0006], ["Si", 0.1672, 0.836, 0.0001], ["Si", 0.9995, 0.0053, 0.9999], ["Si", 0.1691, 0.3375, 0.0003], ["Si", 0.329, 0.6677, 0.9994], ["Si", 0.332, 0.168, 0.0], ["Si", 0.4995, 0.5053, 0.0002], ["Si", 0.6671, 0.8371, 0.9996], ["Si", 0.5018, 0.0073, 0.9995], ["Si", 0.6678, 0.3387, 0.0003], ["Si", 0.8332, 0.6713, 0.9998], ["Si", 0.8312, 0.1703, 0.9999], ["C", 0.1656, 0.6702, 0.015], ["C", 0.3334, 0.0023, 0.0144], ["C", 0.1662, 0.1692, 0.0147], ["C", 0.3333, 0.5039, 0.0148], ["C", 0.499, 0.8367, 0.0129], ["C", 0.4986, 0.3363, 0.0138], ["C", 0.6668, 0.6707, 0.0147], ["C", 0.8329, 0.0039, 0.0141], ["C", 0.6669, 0.1709, 0.0149], ["C", 0.8329, 0.505, 0.0149], ["C", 0.001, 0.8383, 0.0137], ["C", 0.9998, 0.3355, 0.0138], ["Si", 0.1666, 0.6674, 0.0584], ["Si", 0.3334, 0.0002, 0.0582], ["Si", 0.1665, 0.1669, 0.0583], ["Si", 0.3333, 0.5008, 0.0583], ["Si", 0.4998, 0.8338, 0.0576], ["Si", 0.4997, 0.3338, 0.058], ["Si", 0.6666, 0.6673, 0.0583], ["Si", 0.8333, 0.0006, 0.0582], ["Si", 0.6668, 0.1673, 0.0584], ["Si", 0.8332, 0.5009, 0.0583], ["Si", 0.0003, 0.8342, 0.058], ["Si", 0.9998, 0.3335, 0.058], ["C", 0.1667, 0.5, 0.0727], ["C", 0.3333, 0.8333, 0.0727], ["C", 0.1667, 1.0, 0.0727], ["C", 0.3333, 0.3333, 0.0727], ["C", 0.5, 0.6667, 0.0727], ["C", 0.5, 0.1667, 0.0727], ["C", 0.6667, 0.5, 0.0727], ["C", 0.8333, 0.8333, 0.0727], ["C", 0.6667, 1.0, 0.0727], ["C", 0.8333, 0.3333, 0.0727], ["C", 0.0, 0.6667, 0.0727], ["C", 0.0, 0.1667, 0.0727], ["Si", 0.1667, 0.5, 0.1165], ["Si", 0.3333, 0.8333, 0.1165], ["Si", 0.1667, 1.0, 0.1165], ["Si", 0.3333, 0.3333, 0.1165], ["Si", 0.5, 0.6667, 0.1165], ["Si", 0.5, 0.1667, 0.1165], ["Si", 0.6667, 0.5, 0.1165], ["Si", 0.8333, 0.8333, 0.1165], ["Si", 0.6667, 1.0, 0.1165], ["Si", 0.8333, 0.3333, 0.1165], ["Si", 0.0, 0.6667, 0.1165], ["Si", 0.0, 0.1667, 0.1165], ["C", 0.1667, 0.6667, 0.1311], ["C", 0.3333, 0.0, 0.1311], ["C", 0.1667, 0.1667, 0.1311], ["C", 0.3333, 0.5, 0.1311], ["C", 0.5, 0.8333, 0.1311], ["C", 0.5, 0.3333, 0.1311], ["C", 0.6667, 0.6667, 0.1311], ["C", 0.8333, 0.0, 0.1311], ["C", 0.6667, 0.1667, 0.1311], ["C", 0.8333, 0.5, 0.1311], ["C", 0.0, 0.8333, 0.1311], ["C", 0.0, 0.3333, 0.1311], ["Si", 0.1667, 0.6667, 0.1748], ["Si", 0.3333, 0.0, 0.1748], ["Si", 0.1667, 0.1667, 0.1748], ["Si", 0.3333, 0.5, 0.1748], ["Si", 0.5, 0.8333, 0.1748], ["Si", 0.5, 0.3333, 0.1748], ["Si", 0.6667, 0.6667, 0.1748], ["Si", 0.8333, 0.0, 0.1748], ["Si", 0.6667, 0.1667, 0.1748], ["Si", 0.8333, 0.5, 0.1748], ["Si", 0.0, 0.8333, 0.1748], ["Si", 0.0, 0.3333, 0.1748], ["C", 1.0, 0.5, 0.1892], ["C", 0.1667, 0.8333, 0.1892], ["C", 0.0, 0.0, 0.1892], ["C", 0.1667, 0.3333, 0.1892], ["C", 0.3333, 0.6667, 0.1892], ["C", 0.3333, 0.1667, 0.1892], ["C", 0.5, 0.5, 0.1892], ["C", 0.6667, 0.8333, 0.1892], ["C", 0.5, 1.0, 0.1892], ["C", 0.6667, 0.3333, 0.1892], ["C", 0.8333, 0.6667, 0.1892], ["C", 0.8333, 0.1667, 0.1892], ["Si", 1.0, 0.5, 0.2331], ["Si", 0.1667, 0.8333, 0.2331], ["Si", 0.0, 0.0, 0.2331], ["Si", 0.1667, 0.3333, 0.2331], ["Si", 0.3333, 0.6667, 0.2331], ["Si", 0.3333, 0.1667, 0.2331], ["Si", 0.5, 0.5, 0.2331], ["Si", 0.6667, 0.8333, 0.2331], ["Si", 0.5, 1.0, 0.2331], ["Si", 0.6667, 0.3333, 0.2331], ["Si", 0.8333, 0.6667, 0.2331], ["Si", 0.8333, 0.1667, 0.2331], ["C", 0.1667, 0.6667, 0.2477], ["C", 0.3333, 0.0, 0.2477], ["C", 0.1667, 0.1667, 0.2477], ["C", 0.3333, 0.5, 0.2477], ["C", 0.5, 0.8333, 0.2477], ["C", 0.5, 0.3333, 0.2477], ["C", 0.6667, 0.6667, 0.2477], ["C", 0.8333, 0.0, 0.2477], ["C", 0.6667, 0.1667, 0.2477], ["C", 0.8333, 0.5, 0.2477], ["C", 0.0, 0.8333, 0.2477], ["C", 0.0, 0.3333, 0.2477], ["H", 0.1667, 0.6667, 0.2724], ["H", 0.3333, 0.0, 0.2724], ["H", 0.1667, 0.1667, 0.2724], ["H", 0.3333, 0.5, 0.2724], ["H", 0.5, 0.8333, 0.2724], ["H", 0.5, 0.3333, 0.2724], ["H", 0.6667, 0.6667, 0.2724], ["H", 0.8333, 0.0, 0.2724], ["H", 0.6667, 0.1667, 0.2724], ["H", 0.8333, 0.5, 0.2724], ["H", 0.0, 0.8333, 0.2724], ["H", 0.0, 0.3333, 0.2724], ["O", 0.9181, 0.5188, 0.7314], ["Hf", 0.6977, 0.2256, 0.9298], ["Hf", 0.8497, 0.5563, 0.8747], ["O", 0.6763, 0.34, 0.963], ["Hf", 0.5647, 0.3406, 0.8172], ["O", 0.6762, 0.8421, 0.6733], ["O", 0.366, 0.1431, 0.7296], ["O", 0.3324, 0.3605, 0.7247], ["O", 0.1389, 0.8348, 0.7294], ["Mg", 0.3359, 0.5114, 0.9352], ["O", 0.8285, 0.7277, 0.7833], ["O", 0.9131, 0.312, 0.7809], ["O", 0.832, 0.6696, 0.6704], ["O", 0.9338, 0.9812, 0.8109], ["Mg", 0.7755, 0.5525, 0.7582], ["Hf", 0.1375, 0.6405, 0.9322], ["O", 0.0544, 0.6654, 0.7838], ["Hf", 0.1857, 0.0165, 0.7021], ["O", 0.3533, 0.8414, 0.8018], ["O", 0.6554, 0.2675, 0.7269], ["O", 0.1683, 0.3332, 0.6698], ["Hf", 0.2648, 0.2151, 0.7616], ["O", 0.8529, 0.3632, 0.9021], ["Hf", 0.5114, 0.3193, 0.705], ["O", 0.6211, 0.506, 0.7282], ["O", 0.9838, 0.507, 0.6722], ["O", 0.6793, 0.8425, 0.9614], ["O", 0.4195, 0.3648, 0.7908], ["O", 0.5248, 0.9652, 0.7491], ["Hf", 0.3319, 0.4678, 0.8189], ["O", 0.6765, 0.368, 0.8562], ["Hf", 0.3454, 0.0016, 0.9304], ["O", 0.033, 0.0058, 0.6725], ["O", 0.5313, 0.6836, 0.798], ["O", 0.0513, 0.3824, 0.7212], ["O", 0.5038, 0.6707, 0.9095], ["Hf", 0.164, 0.6683, 0.8254], ["O", 0.6771, 0.0396, 0.906], ["O", 0.4589, 0.9673, 0.8597], ["O", 0.2205, 0.0273, 0.7892], ["O", 0.6688, 0.5107, 0.9039], ["Hf", 0.0701, 0.4995, 0.7609], ["Hf", 0.6812, 0.6848, 0.7036], ["O", 0.0002, 0.1773, 0.9083], ["Hf", 0.8163, 0.0067, 0.9294], ["O", 0.5171, 0.5075, 0.6737], ["Hf", 0.1716, 0.182, 0.9318], ["Hf", 0.4871, 0.342, 0.8831], ["O", 0.7858, 0.1315, 0.7295], ["O", 0.6423, 0.8668, 0.851], ["O", 0.1742, 0.0098, 0.913], ["O", 0.505, 0.1834, 0.9094], ["Hf", 0.6649, 0.6592, 0.9322], ["O", 0.8207, 0.1702, 0.6712], ["Hf", 0.0352, 0.8605, 0.7681], ["Hf", 0.3295, 0.9994, 0.8265], ["O", 0.1847, 0.3364, 0.9626], ["Hf", 0.9684, 0.1842, 0.8097], ["O", 0.1584, 0.8373, 0.6717], ["Hf", 0.6578, 0.0584, 0.841], ["Hf", 0.6219, 0.9635, 0.7081], ["O", 0.14, 0.3347, 0.8423], ["Hf", 0.7487, 0.7875, 0.8192], ["O", 0.3289, 0.644, 0.673], ["O", 0.0037, 0.5163, 0.8531], ["O", 0.8057, 0.6793, 0.8472], ["O", 0.0834, 0.0416, 0.7403], ["O", 0.5839, 0.7717, 0.7291], ["O", 0.5038, 0.0272, 0.9614], ["O", 0.8648, 0.1978, 0.8497], ["O", 0.551, 0.1381, 0.8089], ["O", 0.8328, 0.6849, 0.962], ["Hf", 0.4332, 0.7605, 0.7694], ["O", 0.3892, 0.192, 0.8471], ["O", 0.3173, 0.1523, 0.962], ["O", 0.3451, 0.1742, 0.6718], ["O", 0.6747, 0.3409, 0.6721], ["O", 0.996, 0.677, 0.9081], ["O", 0.5101, 0.9951, 0.6742], ["O", 0.308, 0.6527, 0.9619], ["O", 0.1562, 0.8327, 0.843], ["Hf", 0.8437, 0.318, 0.7028], ["O", 0.7342, 0.0514, 0.7988], ["O", 0.1696, 0.8348, 0.9609], ["O", 0.331, 0.3435, 0.9084], ["O", 0.1521, 0.2885, 0.7844], ["O", 0.8279, 0.8402, 0.912], ["O", 0.4883, 0.4683, 0.8464], ["O", 0.8165, 0.1618, 0.9612], ["O", 0.3222, 0.819, 0.9106], ["O", 0.2759, 0.6255, 0.7386], ["O", 0.323, 0.6383, 0.8498], ["Hf", 0.4543, 0.7843, 0.8799], ["O", 0.7025, 0.3805, 0.7832], ["Mg", 0.9965, 0.8358, 0.9329], ["Hf", 0.0212, 0.3532, 0.8793], ["Hf", 0.2548, 0.4755, 0.7036], ["O", 0.5027, 0.5215, 0.9623], ["O", 0.9989, 0.5088, 0.9634], ["O", 0.2317, 0.5609, 0.7941], ["Hf", 0.6876, 0.1807, 0.7685], ["Hf", 0.9917, 0.6814, 0.6999], ["O", 0.9982, 0.0144, 0.9609], ["O", 0.8733, 0.7499, 0.7253], ["O", 0.1721, 0.5023, 0.908]]}, "structure_after_r2scan": {"lattice_angstrom": [[9.228, 5.328, 0.0], [-9.228, 5.328, 0.0], [0.0, 0.0, 43.212]], "sites_fractional": [["Si", 0.9986, 0.4996, 0.6338], ["Si", 0.1663, 0.8325, 0.6334], ["Si", 0.0058, 0.0007, 0.6352], ["Si", 0.1669, 0.3313, 0.6329], ["Si", 0.3337, 0.6614, 0.6357], ["Si", 0.3352, 0.1676, 0.6335], ["Si", 0.5015, 0.4998, 0.6349], ["Si", 0.6693, 0.835, 0.6347], ["Si", 0.5015, 0.9974, 0.6362], ["Si", 0.6681, 0.3327, 0.6339], ["Si", 0.8328, 0.6658, 0.6322], ["Si", 0.8323, 0.1655, 0.6335], ["C", 0.168, 0.6657, 0.6206], ["C", 0.3351, 0.9992, 0.6207], ["C", 0.1685, 0.1658, 0.6191], ["C", 0.3354, 0.4985, 0.6195], ["C", 0.5002, 0.8312, 0.6209], ["C", 0.5019, 0.3341, 0.62], ["C", 0.6664, 0.6672, 0.6199], ["C", 0.8368, 0.0002, 0.6206], ["C", 0.6651, 0.1647, 0.6197], ["C", 0.8331, 0.4992, 0.6189], ["C", 0.0003, 0.8325, 0.6191], ["C", 0.9994, 0.3332, 0.6197], ["Si", 0.167, 0.6663, 0.5763], ["Si", 0.3339, 0.9997, 0.5763], ["Si", 0.1668, 0.1662, 0.5758], ["Si", 0.3342, 0.5, 0.5761], ["Si", 0.4999, 0.8328, 0.5766], ["Si", 0.5001, 0.3336, 0.576], ["Si", 0.666, 0.6667, 0.576], ["Si", 0.8341, 0.9999, 0.5764], ["Si", 0.6658, 0.1659, 0.5761], ["Si", 0.8332, 0.4995, 0.5756], ["Si", 0.0, 0.8335, 0.5757], ["Si", 0.9996, 0.3334, 0.5759], ["C", 0.1667, 0.5, 0.5615], ["C", 0.3333, 0.8333, 0.5615], ["C", 0.1667, 1.0, 0.5615], ["C", 0.3333, 0.3333, 0.5615], ["C", 0.5, 0.6667, 0.5615], ["C", 0.5, 0.1667, 0.5615], ["C", 0.6667, 0.5, 0.5615], ["C", 0.8333, 0.8333, 0.5615], ["C", 0.6667, 1.0, 0.5615], ["C", 0.8333, 0.3333, 0.5615], ["C", 0.0, 0.6667, 0.5615], ["C", 0.0, 0.1667, 0.5615], ["Si", 0.1667, 0.5, 0.5176], ["Si", 0.3333, 0.8333, 0.5176], ["Si", 0.1667, 1.0, 0.5176], ["Si", 0.3333, 0.3333, 0.5176], ["Si", 0.5, 0.6667, 0.5176], ["Si", 0.5, 0.1667, 0.5176], ["Si", 0.6667, 0.5, 0.5176], ["Si", 0.8333, 0.8333, 0.5176], ["Si", 0.6667, 1.0, 0.5176], ["Si", 0.8333, 0.3333, 0.5176], ["Si", 0.0, 0.6667, 0.5176], ["Si", 0.0, 0.1667, 0.5176], ["C", 0.1667, 0.6667, 0.503], ["C", 0.3333, 0.0, 0.503], ["C", 0.1667, 0.1667, 0.503], ["C", 0.3333, 0.5, 0.503], ["C", 0.5, 0.8333, 0.503], ["C", 0.5, 0.3333, 0.503], ["C", 0.6667, 0.6667, 0.503], ["C", 0.8333, 0.0, 0.503], ["C", 0.6667, 0.1667, 0.503], ["C", 0.8333, 0.5, 0.503], ["C", 0.0, 0.8333, 0.503], ["C", 0.0, 0.3333, 0.503], ["Si", 0.1667, 0.6667, 0.4594], ["Si", 0.3333, 0.0, 0.4594], ["Si", 0.1667, 0.1667, 0.4594], ["Si", 0.3333, 0.5, 0.4594], ["Si", 0.5, 0.8333, 0.4594], ["Si", 0.5, 0.3333, 0.4594], ["Si", 0.6667, 0.6667, 0.4594], ["Si", 0.8333, 0.0, 0.4594], ["Si", 0.6667, 0.1667, 0.4594], ["Si", 0.8333, 0.5, 0.4594], ["Si", 0.0, 0.8333, 0.4594], ["Si", 0.0, 0.3333, 0.4594], ["C", 1.0, 0.5, 0.4449], ["C", 0.1667, 0.8333, 0.4449], ["C", 0.0, 0.0, 0.4449], ["C", 0.1667, 0.3333, 0.4449], ["C", 0.3333, 0.6667, 0.4449], ["C", 0.3333, 0.1667, 0.4449], ["C", 0.5, 0.5, 0.4449], ["C", 0.6667, 0.8333, 0.4449], ["C", 0.5, 1.0, 0.4449], ["C", 0.6667, 0.3333, 0.4449], ["C", 0.8333, 0.6667, 0.4449], ["C", 0.8333, 0.1667, 0.4449], ["Si", 1.0, 0.5, 0.4011], ["Si", 0.1667, 0.8333, 0.4011], ["Si", 0.0, 0.0, 0.4011], ["Si", 0.1667, 0.3333, 0.4011], ["Si", 0.3333, 0.6667, 0.4011], ["Si", 0.3333, 0.1667, 0.4011], ["Si", 0.5, 0.5, 0.4011], ["Si", 0.6667, 0.8333, 0.4011], ["Si", 0.5, 1.0, 0.4011], ["Si", 0.6667, 0.3333, 0.4011], ["Si", 0.8333, 0.6667, 0.4011], ["Si", 0.8333, 0.1667, 0.4011], ["C", 0.1667, 0.6667, 0.3865], ["C", 0.3333, 0.0, 0.3865], ["C", 0.1667, 0.1667, 0.3865], ["C", 0.3333, 0.5, 0.3865], ["C", 0.5, 0.8333, 0.3865], ["C", 0.5, 0.3333, 0.3865], ["C", 0.6667, 0.6667, 0.3865], ["C", 0.8333, 0.0, 0.3865], ["C", 0.6667, 0.1667, 0.3865], ["C", 0.8333, 0.5, 0.3865], ["C", 0.0, 0.8333, 0.3865], ["C", 0.0, 0.3333, 0.3865], ["H", 0.1667, 0.6667, 0.3618], ["H", 0.3333, 0.0, 0.3618], ["H", 0.1667, 0.1667, 0.3618], ["H", 0.3333, 0.5, 0.3618], ["H", 0.5, 0.8333, 0.3618], ["H", 0.5, 0.3333, 0.3618], ["H", 0.6667, 0.6667, 0.3618], ["H", 0.8333, 0.0, 0.3618], ["H", 0.6667, 0.1667, 0.3618], ["H", 0.8333, 0.5, 0.3618], ["H", 0.0, 0.8333, 0.3618], ["H", 0.0, 0.3333, 0.3618], ["Si", 0.9973, 0.4998, 0.0007], ["Si", 0.1662, 0.8321, 0.0001], ["Si", 0.9985, 0.002, 0.9999], ["Si", 0.1685, 0.3339, 0.0003], ["Si", 0.3279, 0.6638, 0.9995], ["Si", 0.3308, 0.1643, 0.0], ["Si", 0.499, 0.5022, 0.0003], ["Si", 0.6661, 0.8334, 0.9996], ["Si", 0.5005, 0.0037, 0.9995], ["Si", 0.667, 0.3352, 0.0003], ["Si", 0.8321, 0.6677, 0.9999], ["Si", 0.83, 0.1666, 0.9999], ["C", 0.1648, 0.6669, 0.015], ["C", 0.3324, 0.9991, 0.0144], ["C", 0.1654, 0.166, 0.0147], ["C", 0.3326, 0.5008, 0.0149], ["C", 0.4982, 0.8336, 0.0128], ["C", 0.4979, 0.3333, 0.0136], ["C", 0.6661, 0.6678, 0.0147], ["C", 0.832, 0.0008, 0.0142], ["C", 0.6661, 0.1678, 0.0149], ["C", 0.8321, 0.5017, 0.0148], ["C", 0.0002, 0.8352, 0.0136], ["C", 0.9991, 0.3323, 0.0137], ["Si", 0.1664, 0.6669, 0.0583], ["Si", 0.3331, 0.9996, 0.0581], ["Si", 0.1664, 0.1663, 0.0583], ["Si", 0.3332, 0.5002, 0.0583], ["Si", 0.4995, 0.8332, 0.0575], ["Si", 0.4994, 0.3332, 0.0579], ["Si", 0.6665, 0.6668, 0.0582], ["Si", 0.8331, 0.0001, 0.0581], ["Si", 0.6666, 0.1667, 0.0583], ["Si", 0.833, 0.5004, 0.0582], ["Si", 0.0002, 0.8336, 0.0579], ["Si", 0.9997, 0.3328, 0.0579], ["C", 0.1667, 0.5, 0.0727], ["C", 0.3333, 0.8333, 0.0727], ["C", 0.1667, 1.0, 0.0727], ["C", 0.3333, 0.3333, 0.0727], ["C", 0.5, 0.6667, 0.0727], ["C", 0.5, 0.1667, 0.0727], ["C", 0.6667, 0.5, 0.0727], ["C", 0.8333, 0.8333, 0.0727], ["C", 0.6667, 1.0, 0.0727], ["C", 0.8333, 0.3333, 0.0727], ["C", 0.0, 0.6667, 0.0727], ["C", 0.0, 0.1667, 0.0727], ["Si", 0.1667, 0.5, 0.1165], ["Si", 0.3333, 0.8333, 0.1165], ["Si", 0.1667, 1.0, 0.1165], ["Si", 0.3333, 0.3333, 0.1165], ["Si", 0.5, 0.6667, 0.1165], ["Si", 0.5, 0.1667, 0.1165], ["Si", 0.6667, 0.5, 0.1165], ["Si", 0.8333, 0.8333, 0.1165], ["Si", 0.6667, 1.0, 0.1165], ["Si", 0.8333, 0.3333, 0.1165], ["Si", 0.0, 0.6667, 0.1165], ["Si", 0.0, 0.1667, 0.1165], ["C", 0.1667, 0.6667, 0.1311], ["C", 0.3333, 0.0, 0.1311], ["C", 0.1667, 0.1667, 0.1311], ["C", 0.3333, 0.5, 0.1311], ["C", 0.5, 0.8333, 0.1311], ["C", 0.5, 0.3333, 0.1311], ["C", 0.6667, 0.6667, 0.1311], ["C", 0.8333, 0.0, 0.1311], ["C", 0.6667, 0.1667, 0.1311], ["C", 0.8333, 0.5, 0.1311], ["C", 0.0, 0.8333, 0.1311], ["C", 0.0, 0.3333, 0.1311], ["Si", 0.1667, 0.6667, 0.1748], ["Si", 0.3333, 0.0, 0.1748], ["Si", 0.1667, 0.1667, 0.1748], ["Si", 0.3333, 0.5, 0.1748], ["Si", 0.5, 0.8333, 0.1748], ["Si", 0.5, 0.3333, 0.1748], ["Si", 0.6667, 0.6667, 0.1748], ["Si", 0.8333, 0.0, 0.1748], ["Si", 0.6667, 0.1667, 0.1748], ["Si", 0.8333, 0.5, 0.1748], ["Si", 0.0, 0.8333, 0.1748], ["Si", 0.0, 0.3333, 0.1748], ["C", 1.0, 0.5, 0.1892], ["C", 0.1667, 0.8333, 0.1892], ["C", 0.0, 0.0, 0.1892], ["C", 0.1667, 0.3333, 0.1892], ["C", 0.3333, 0.6667, 0.1892], ["C", 0.3333, 0.1667, 0.1892], ["C", 0.5, 0.5, 0.1892], ["C", 0.6667, 0.8333, 0.1892], ["C", 0.5, 1.0, 0.1892], ["C", 0.6667, 0.3333, 0.1892], ["C", 0.8333, 0.6667, 0.1892], ["C", 0.8333, 0.1667, 0.1892], ["Si", 1.0, 0.5, 0.2331], ["Si", 0.1667, 0.8333, 0.2331], ["Si", 0.0, 0.0, 0.2331], ["Si", 0.1667, 0.3333, 0.2331], ["Si", 0.3333, 0.6667, 0.2331], ["Si", 0.3333, 0.1667, 0.2331], ["Si", 0.5, 0.5, 0.2331], ["Si", 0.6667, 0.8333, 0.2331], ["Si", 0.5, 1.0, 0.2331], ["Si", 0.6667, 0.3333, 0.2331], ["Si", 0.8333, 0.6667, 0.2331], ["Si", 0.8333, 0.1667, 0.2331], ["C", 0.1667, 0.6667, 0.2477], ["C", 0.3333, 0.0, 0.2477], ["C", 0.1667, 0.1667, 0.2477], ["C", 0.3333, 0.5, 0.2477], ["C", 0.5, 0.8333, 0.2477], ["C", 0.5, 0.3333, 0.2477], ["C", 0.6667, 0.6667, 0.2477], ["C", 0.8333, 0.0, 0.2477], ["C", 0.6667, 0.1667, 0.2477], ["C", 0.8333, 0.5, 0.2477], ["C", 0.0, 0.8333, 0.2477], ["C", 0.0, 0.3333, 0.2477], ["H", 0.1667, 0.6667, 0.2724], ["H", 0.3333, 0.0, 0.2724], ["H", 0.1667, 0.1667, 0.2724], ["H", 0.3333, 0.5, 0.2724], ["H", 0.5, 0.8333, 0.2724], ["H", 0.5, 0.3333, 0.2724], ["H", 0.6667, 0.6667, 0.2724], ["H", 0.8333, 0.0, 0.2724], ["H", 0.6667, 0.1667, 0.2724], ["H", 0.8333, 0.5, 0.2724], ["H", 0.0, 0.8333, 0.2724], ["H", 0.0, 0.3333, 0.2724], ["O", 0.9144, 0.5107, 0.7313], ["Hf", 0.6946, 0.2179, 0.9301], ["Hf", 0.848, 0.5463, 0.875], ["O", 0.6747, 0.3342, 0.9629], ["Hf", 0.562, 0.3295, 0.8175], ["O", 0.675, 0.8368, 0.6733], ["O", 0.3634, 0.1355, 0.7296], ["O", 0.33, 0.3538, 0.7252], ["O", 0.1344, 0.8277, 0.7295], ["Mg", 0.3348, 0.5045, 0.9354], ["O", 0.824, 0.7151, 0.7839], ["O", 0.9122, 0.3034, 0.7811], ["O", 0.8297, 0.6647, 0.6706], ["O", 0.9286, 0.9698, 0.8108], ["Mg", 0.772, 0.5417, 0.7583], ["Hf", 0.136, 0.6327, 0.9322], ["O", 0.0509, 0.6562, 0.7836], ["Hf", 0.1819, 0.0103, 0.702], ["O", 0.3503, 0.8311, 0.8016], ["O", 0.6526, 0.2577, 0.7267], ["O", 0.167, 0.3297, 0.67], ["Hf", 0.2615, 0.2054, 0.7616], ["O", 0.8514, 0.3551, 0.9024], ["Hf", 0.5092, 0.3113, 0.7049], ["O", 0.6201, 0.4982, 0.7278], ["O", 0.9833, 0.5025, 0.6723], ["O", 0.6788, 0.837, 0.9614], ["O", 0.416, 0.3523, 0.7911], ["O", 0.5245, 0.958, 0.7491], ["Hf", 0.3259, 0.4541, 0.8189], ["O", 0.675, 0.3589, 0.8562], ["Hf", 0.3427, 0.9936, 0.9303], ["O", 0.0301, 0.0014, 0.6726], ["O", 0.5292, 0.6755, 0.7979], ["O", 0.051, 0.3776, 0.7209], ["O", 0.502, 0.6629, 0.9093], ["Hf", 0.1599, 0.6575, 0.8251], ["O", 0.6753, 0.033, 0.9062], ["O", 0.4547, 0.9556, 0.8594], ["O", 0.2151, 0.0164, 0.7892], ["O", 0.667, 0.5011, 0.9043], ["Hf", 0.0679, 0.4911, 0.7607], ["Hf", 0.6785, 0.6775, 0.7036], ["O", 0.9988, 0.1703, 0.9085], ["Hf", 0.8148, 0.0001, 0.9294], ["O", 0.514, 0.5027, 0.6738], ["Hf", 0.1708, 0.1756, 0.9318], ["Hf", 0.4851, 0.3335, 0.8832], ["O", 0.7856, 0.1252, 0.7296], ["O", 0.638, 0.8562, 0.8514], ["O", 0.172, 0.0027, 0.9131], ["O", 0.5026, 0.1751, 0.9094], ["Hf", 0.6637, 0.652, 0.932], ["O", 0.8194, 0.1645, 0.6712], ["Hf", 0.0289, 0.8517, 0.768], ["Hf", 0.325, 0.9884, 0.8262], ["O", 0.1848, 0.3306, 0.9626], ["Hf", 0.9644, 0.1739, 0.81], ["O", 0.1554, 0.8321, 0.6719], ["Hf", 0.654, 0.0477, 0.8413], ["Hf", 0.6214, 0.9583, 0.7078], ["O", 0.1359, 0.3224, 0.8428], ["Hf", 0.7449, 0.7762, 0.8196], ["O", 0.329, 0.641, 0.6732], ["O", 0.0007, 0.506, 0.853], ["O", 0.802, 0.6685, 0.8476], ["O", 0.08, 0.0347, 0.7402], ["O", 0.5825, 0.7652, 0.7292], ["O", 0.5015, 0.0221, 0.9615], ["O", 0.8611, 0.1867, 0.8502], ["O", 0.546, 0.1273, 0.8085], ["O", 0.8309, 0.6792, 0.9621], ["Hf", 0.4328, 0.7531, 0.7692], ["O", 0.3873, 0.1807, 0.8475], ["O", 0.3146, 0.1453, 0.962], ["O", 0.3425, 0.1697, 0.6719], ["O", 0.6728, 0.3361, 0.6722], ["O", 0.9936, 0.6686, 0.9082], ["O", 0.5097, 0.9917, 0.6742], ["O", 0.3057, 0.6462, 0.962], ["O", 0.1535, 0.821, 0.8432], ["Hf", 0.842, 0.3114, 0.7027], ["O", 0.7312, 0.043, 0.799], ["O", 0.1684, 0.8285, 0.9609], ["O", 0.3311, 0.3368, 0.9086], ["O", 0.1494, 0.2767, 0.7852], ["O", 0.826, 0.8335, 0.912], ["O", 0.4835, 0.4571, 0.8464], ["O", 0.8138, 0.1551, 0.9613], ["O", 0.3201, 0.8111, 0.9106], ["O", 0.2743, 0.6183, 0.7389], ["O", 0.3178, 0.6265, 0.8497], ["Hf", 0.4483, 0.7721, 0.8796], ["O", 0.6993, 0.3694, 0.7833], ["Mg", 0.9948, 0.8287, 0.9328], ["Hf", 0.0179, 0.3433, 0.8796], ["Hf", 0.2557, 0.471, 0.7035], ["O", 0.5025, 0.5176, 0.9624], ["O", 0.9977, 0.5033, 0.9634], ["O", 0.2269, 0.548, 0.7941], ["Hf", 0.686, 0.1723, 0.7685], ["Hf", 0.9886, 0.6746, 0.7], ["O", 0.9966, 0.0096, 0.961], ["O", 0.8703, 0.7431, 0.7258], ["O", 0.1704, 0.4948, 0.9078]]}, "definitions": "The barrier for holes is the channel's valence edge less the insulator's, and that for electrons is the insulator's conduction edge less the channel's. By our own rule, the glass's valence edge passes over one filled level for every 20 anions, which in oxides usually puts it 0.2 to 0.7 eV under the highest, and with nitrogen can put it further. Its conduction edge passes over up to as many empty levels that are spread over fewer than ten atoms.", "run_times": ["r²SCAN and HSE06 on the channel's crystal (8 atoms): 8 s on 16 vCPUs (Intel Xeon).", "melt, quench and vibrations of the glass with PET-MAD, 6 runs (104 atoms): 1,799 to 2,653 s each on 4 vCPUs (AMD EPYC).", "r²SCAN relaxation of the glass in the DFT code, 6 runs (104 atoms): 200 to 712 s each on 16 vCPUs (AMD EPYC).", "levels of the glass in the DFT code, once with HSE06 and twice with dielectric-dependent PBE0, 6 runs (104 atoms): 451 to 629 s each on 16 vCPUs (AMD EPYC).", "melt and quench of the insulator on the channel with PET-MAD, 10 runs (273 atoms): 1,265 to 5,792 s each on 16 vCPUs (AMD EPYC).", "r²SCAN relaxation of the stack in the DFT code, 10 runs (369 atoms): 185 to 713 s each on 16 vCPUs (AMD EPYC, Intel Xeon)."]}